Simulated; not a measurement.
{"formula": "BN", "space_group": "P6_3/mmc", "property": "electric field gradients and quadrupole couplings", "method": {"name": "r²SCAN+rVV10", "program": "dft", "known_error": "In our tests on 74 crystals, 83 quadrupole couplings of various elements lay typically 10% from the measured ones, and within 25% four times in five, though small ones can be far off."}, "notes": ["The gradients are for atoms at rest. Vzz is the tensor's principal value of largest size. A coupling is the size of eQVzz/h, for the isotope's tabulated quadrupole moment Q (Stone, IAEA, INDC(NDS)-0833, 2021).", "The remaining notes are on the crystal's structure and ground state.", "A crystal with this formula and space group has been made, but this one began from another, predicted structure, and needn't have the same arrangement of atoms.", "The gap in r²SCAN+rVV10 is typically 20 to 30% too narrow, by our tests."], "structure": {"cell": {"a": 2.5, "c": 6.587}, "sites": [["B", "2b", 0, 0, 0.25], ["N", "2c", "1/3", "2/3", 0.25]], "relaxed_in": "r²SCAN+rVV10", "starting_structure": "a calculated one from the Alexandria database"}, "values": {"sites": {"B": {"Vzz_1e21_V_per_m2": 2.91, "asymmetry": 0.0, "Vzz_axis": "along c", "isotope": "11B", "quadrupole_coupling_size_MHz": 2.86, "highest_NQR_line_MHz": 1.43}, "N": {"Vzz_1e21_V_per_m2": -0.133, "asymmetry": 0.0, "isotope": "14N", "quadrupole_coupling_size_MHz": 0.066, "highest_NQR_line_MHz": 0.049}}}, "measured": ["Measured: quadrupole coupling 2.922 MHz (for B, for ¹¹B, at room temperature, by nuclear quadrupole resonance, on a flake about 30 nm thick)."], "ground_state": {"method": "r²SCAN+rVV10", "program": "dft", "energy_above_hull_meV_per_atom": 0, "magnetic_order": "none"}, "notes_on_the_results": {"notes": ["By Löwdin's projections, B's p orbital along the axis of Vzz holds 0.52 electrons, and the two across it 0.69 each on average. These counts move charge from anions to cations, so they compare only between sites with like neighbours, and to about 0.03 electron. In our tests an imbalance of under 0.2 electron followed the gradient poorly."]}, "run_times": {"this_property": ["r²SCAN+rVV10 single point with electric field gradients (4 atoms, 1,350 k-points): 3 s on 4 vCPUs (AMD EPYC).", "r²SCAN+rVV10 single point (4 atoms, 1,350 k-points): 3 s on 4 vCPUs (AMD EPYC).", "Together these used 24 vCPU-seconds."]}}